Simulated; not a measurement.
{"material": "amorphous As₂₁In₁₇Se₅₆S₆", "nominal_atomic_percent": {"As": 21.0, "In": 17.0, "S": 6.0, "Se": 56.0}, "how_its_cells_were_made": "A learned potential (a NEP) cooled 6 melts of about 100 atoms (starting temperature 1200 K) at 0.7 to 2.1 K/ps, under 0.3 GPa, and another, PET-MAD, annealed them. VASP, in r²SCAN+rVV10 without spin, then relaxed each glass's atoms and volume at 0 K. The melts were cooled under a load, which was chosen to bring six trial glasses near their measured densities. So fast a quench leaves more disorder than a real glass has, and the composition may really crystallise or unmix.", "cell": "Number 2 of 6. One cell's values scatter about the glass's.", "atoms_in_the_cell": {"As": 21, "In": 17, "S": 6, "Se": 56}, "structure": {"method": "A learned potential's quench, last relaxed in r²SCAN+rVV10 by our DFT code.", "cubic_cell_side_angstrom": 14.117, "positions_angstrom": {"As": [[9.9, 1.79, 1.26], [1.08, 12.73, 6.66], [10.07, 0.22, 5.94], [0.22, 8.53, 7.42], [9.36, 9.17, 2.98], [0.7, 3.89, 2.33], [1.18, 10.13, 0.2], [0.65, 9.28, 3.36], [5.05, 8.91, 11.14], [11.56, 7.87, 13.89], [4.29, 4.86, 5.07], [3.0, 6.74, 1.52], [9.51, 5.47, 2.71], [3.87, 5.9, 12.6], [6.33, 11.93, 9.49], [6.42, 0.64, 1.49], [9.93, 3.45, 10.01], [7.66, 4.39, 0.07], [9.76, 11.86, 11.4], [12.77, 0.75, 2.3], [2.86, 11.93, 10.57]], "In": [[11.35, 7.96, 10.33], [12.62, 4.98, 12.16], [7.32, 6.8, 5.71], [10.97, 7.95, 5.94], [6.52, 3.03, 10.98], [5.82, 12.09, 13.17], [1.95, 1.21, 4.29], [13.59, 11.49, 11.85], [12.6, 5.22, 8.0], [13.26, 1.8, 9.02], [4.03, 8.05, 6.38], [5.48, 11.75, 2.7], [11.76, 11.98, 8.31], [8.78, 12.05, 1.16], [5.28, 5.37, 8.65], [4.76, 13.75, 5.73], [2.18, 3.84, 10.09]], "S": [[11.5, 2.57, 2.79], [2.04, 6.89, 13.54], [0.62, 3.59, 8.14], [9.68, 3.39, 13.79], [6.71, 10.47, 0.96], [7.38, 13.4, 3.07]], "Se": [[9.43, 13.01, 7.76], [0.49, 1.41, 12.43], [5.12, 7.06, 4.15], [10.11, 10.17, 9.65], [7.38, 5.36, 10.23], [11.69, 0.6, 0.13], [13.52, 6.69, 5.98], [11.84, 13.12, 10.85], [0.97, 12.48, 13.71], [1.99, 9.57, 6.14], [11.89, 2.57, 11.3], [4.39, 13.45, 0.92], [4.49, 1.47, 3.91], [0.97, 1.58, 1.59], [1.19, 3.68, 12.56], [11.46, 8.13, 3.36], [0.88, 12.93, 4.29], [7.99, 1.44, 5.78], [10.1, 12.16, 4.78], [0.66, 3.43, 4.69], [10.95, 12.33, 2.63], [11.03, 3.03, 7.84], [3.15, 6.39, 10.34], [7.86, 13.97, 13.72], [1.25, 6.91, 3.16], [12.86, 5.98, 0.41], [13.31, 9.79, 1.48], [1.19, 0.69, 10.35], [7.03, 10.28, 11.31], [2.59, 0.42, 7.11], [10.21, 6.6, 12.24], [13.53, 6.4, 10.12], [6.15, 7.96, 7.87], [5.53, 13.6, 10.95], [13.15, 8.92, 12.24], [8.54, 9.21, 5.3], [12.67, 10.13, 6.55], [6.28, 4.32, 6.3], [10.26, 6.81, 8.18], [0.91, 10.75, 9.78], [5.65, 7.53, 12.99], [8.16, 7.35, 1.99], [13.13, 14.0, 7.13], [3.63, 10.42, 12.42], [2.58, 10.15, 2.17], [7.58, 3.95, 2.46], [3.01, 5.67, 6.99], [4.77, 11.23, 5.07], [4.2, 10.97, 8.8], [6.54, 0.58, 7.38], [4.43, 2.8, 9.35], [9.54, 5.44, 5.11], [3.06, 4.34, 1.84], [8.55, 1.56, 10.25], [5.86, 2.94, 13.5], [10.27, 10.75, 13.39]]}}, "density": {"method": "The volume that VASP's r²SCAN+rVV10 gave after the learned potential's quench.", "known_error": "It was about 4% under the measured density in 32 chalcogenide glasses and films.", "g_per_cm3": 4.8}, "thermal_conductivity": {"method": "Calculated by the harmonic theory of Allen and Feldman, in r²SCAN+rVV10 without spin, by our plane-wave PAW DFT code. That relaxed the cell's atoms again at its volume, to 0.003 eV/Å, and found its force constants by perturbation theory, at 300 eV and Γ. They were interpolated to 4×4×4 wavevectors. The long-ranged forces of the Born charges are left out in this cell, where the filled and empty levels at that k-point, which may be a defect's, lie within 0.5 eV, and the levels there are smeared by 0.05 eV. A mode's diffusivity sums its couplings to the others by the heat flux, and we gave that sum's delta function a Gaussian's standard deviation of 0.4 meV, which is four spacings of the lower half of the modes. The modes have Bose–Einstein statistics, and the structure is frozen at every temperature. Anharmonicity, the long free paths of sound waves, any electrons' heat and a film's interfaces are left out.", "known_error": "It usually reads low, and it failed its check on changes. For about 35 chalcogenide glasses and films at room temperature, it gave a median of about 0.75 of the measured value, and 0.6 to 1.15 for eight in ten. Most bulk selenides read about 0.7, as did Ge₂Sb₂Te₅, the best-measured film, while one laboratory's films and two Te-rich glasses mostly read high. It followed the changes among bulk Ge–Ga–Se glasses, but among like tellurides it did worse than assuming none. Other temperatures are unchecked, and many such glasses soften or crystallise below 600 K.", "at_300_k_w_per_m_k": 0.149, "along_x_y_and_z_at_300_k_w_per_m_k": [0.153, 0.137, 0.158], "by_temperature_w_per_m_k": {"100 K": 0.135, "150 K": 0.143, "200 K": 0.146, "250 K": 0.148, "300 K": 0.149, "400 K": 0.15, "500 K": 0.151, "600 K": 0.151}}, "notes_on_the_results": {"remarks": ["1 of the 6 melts showed Bragg peaks at first, and ended amorphous only when cooled again, faster."]}, "run_times": ["r²SCAN+rVV10 relaxation, perturbation theory and Allen–Feldman sums in our DFT code (100 atoms): 923 s on 16 vCPUs (AMD EPYC)."]}